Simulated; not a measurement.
{"film": "amorphous In–Ga–Zn oxide (In:Ga:Zn = 1:3:6)", "defect": "an oxygen vacancy", "series": "Oxygen vacancies in amorphous In–Ga–Zn oxide (In:Ga:Zn = 1:3:6), from site to site", "method": "Plane-wave PAW DFT in our DFT code, at the one k-point (¼, ¼, ¼) and at the film's own fixed lattice. r²SCAN found the structures, with the middle of a smooth cutoff at 330 eV in the searches and then at 540 eV. HSE06, DD-PBE0 and HISS are single points at those structures, at 510 eV. DD-PBE0 has 1/ε∞ = 0.288 of exact exchange, by the film's calculated ε∞, and HISS is a double range-separated hybrid. An even number of electrons was relaxed without spin, and then tested for a lower magnetic state in r²SCAN, but in the hybrids only at saddles with a narrow gap. \"HSE06, relaxed\" is no single point, but has each structure converged again in HSE06. At each charge DFT relaxed starting structures about the site, and for a full shell that stayed there a learned potential proposed more. The lowest form at the site was taken, which needn't be the lowest in the cell. Where hops were searched, it then settled, step by step, into any lower minimum that it reaches with its electrons kept, either over less than 0.2 eV or, if that minimum is no hop away, by a way no higher than its lowest hop. Values are for the settled form unless they say otherwise. A vacancy lies at that O site of the perfect film which is left over when all O are matched to those by the least movement, so it can move while trapped electrons stay on some of the same metals. An ionised one often settles at another site, and its main level then includes that move. Annealing, which wasn't done, would let an ionised one find lower sites and the glass close up further about it, and so raise its levels. A formation energy has the Fermi level at the conduction edge, counts O from ½O₂ and H from ½H₂ at rest, and has Kumagai and Oba's correction for a charge's images. A level (q/q′) is the Fermi level at which those charges tie. Levels are counted from the same method's conduction edge in the perfect cell, with its atoms at rest, so a negative one is in the gap and a positive one in the band. That edge is at Γ, from a 2×2×2 mesh. Electrons that spread over more than a quarter of the atoms are the band's, and give no value. Atoms' shares and charges, lengths and harmonic wavenumbers are r²SCAN's. A free energy adds the ideal gas and three modes for each atom that comes or goes, and no other change in the film's vibrations or edges. To see whether the glass itself had relaxed, each full shell's form was undone, with any missing O put back in the best of up to 25 holes. A form one hop away wasn't, and may include such a gain. It's the end of one of the lowest few hops, and others may end lower. In, Ga and Zn count as bonded to O within 2.65, 2.35 and 2.5 Å, and to H within 2.45, 2.2 and 2.25. A bond to O is broken or made if it passes that by 0.15 Å on both sides. Coordinates are in Å from the O, the vacant site, the H or the middle of two H.", "film's_making": "The film is modelled by 8 cubic, periodic and stoichiometric cells of 154 atoms, with no surface and no hydrogen of their own. A learned potential cooled each from a melt, at 10 K/ps from 1,900 to 700 K, at no pressure. r²SCAN relaxed the cells to zero pressure, though a cube keeps a shear stress of about 1 GPa, and aged them: it put a vacancy (neutral, and +2) or a proton at each O, or a hydride beside each metal atom, relaxed, undid that and relaxed again, and kept any form that was over 0.04 eV lower with no O–O or metal–metal bond. A wider search can still find lower ones. A sputtered or ALD film isn't made so, and its structure may differ.", "known_errors": "At 34 sites r²SCAN's search was repeated with twice the effort and another seed. Of their 60 forms, 49 kept their energy within 0.05 eV. Seven came out lower, by up to 0.4 eV (about 30% of r²SCAN's gap), and four higher, by up to 0.75. Forms in five compositions were relaxed again in cells eight times as large, in r²SCAN at the lower cutoff and with no new search. Some bare vacancies then gave their electrons to the band, and fell by 0.4 to 1.5 eV (30% of r²SCAN's gap or more), so the small cell can hold forms that a film wouldn't. They were all three neutral ones whose filled level lay within 0.3 eV of the conduction edge, three of 13 from there to 0.7, and seven of nine at +1 within 0.6, but none of 13 deeper forms. With electrons kept at the defect, 39 levels moved by 0.05 eV (root mean square; 4% of that gap), and 81 formation energies by 0.06, but 20 others, in which more than five atoms move over 0.5 Å, by 0.18 (15%). At the same structures, 16 r²SCAN levels differed in VASP by 0.04 eV, and 40 formation energies by 0.07 (root mean squares; 3 and 5% of the gap). From each method's conduction edge, 29 levels lay on average 0.57 eV higher in r²SCAN than in the RPA with G₀W₀'s edge, and 0.40 higher in HSE06 (19 and 14% of G₀W₀'s gap). DD-PBE0's and HISS's differed from the RPA's by 2 and 5% of it (root mean squares), though their gaps are 17% wider. Where the ionised vacancy barely stays at its site, how far it settles depends on the search. ", "lab_check": "We found no measured thermodynamic level or formation energy of this defect in an amorphous film, so those and their trends with composition are unchecked. In crystalline ZnO, each method makes the vacancy deep, with no stable +1 charge, as is observed. Its filled level's depth there was 32% (1.0 eV) less than its absorption peak's energy in HSE06, which misses our bar of 0.8 eV, and 9 to 11% less in DD-PBE0 and HISS. With no bar set, 53 neutral vacancies' filled levels in amorphous InGaZnO₄ were compared with the mean optical depths of states in two sorts of transistor, which were put down to vacancies only by comparison with DFT. On average HSE06's were 17 and 31% too shallow, DD-PBE0's 36 and 13% too deep, and HISS's within 15%. HSE06's gap of amorphous InGaZnO₄ is 21% under measured ones, and DD-PBE0's and HISS's are 8 to 9% over.", "cell": {"atoms": "In7 Ga21 Zn42 O84", "side_Å": 12.53, "film's_density_g/cm³": 5.44}, "site": "cell 1, site 139 (InGaZn), an O that was chosen at random, apart from its cell's others", "that_O_in_the_perfect_film": {"its_metals_(and_how_many_O_each_has)": "Ga at 1.83 Å (4 O), Zn at 2.04 Å (4 O), In at 2.13 Å (5 O)", "Bader_charge_e": -1.27, "electron's_potential_energy_over_the_mean_at_O_eV": 0.09, "atoms_within_3.5_Å_xyz": "O 0.00 0.00 0.00; Ga 1.73 0.55 0.22; Zn -0.56 -1.95 -0.11; In -1.74 0.43 1.16; O 0.63 -2.52 1.28; O -1.91 1.14 -1.96; O 1.92 1.16 2.00; O -2.39 -1.66 0.90; O 3.12 -0.52 -0.33; O -0.99 -0.32 3.01; Zn 0.25 1.17 3.15; O 2.56 2.17 -0.40; O -1.38 2.35 2.09"}, "cell's_gap_eV": {"r²SCAN": 1.19, "HSE06": 2.36, "DD-PBE0": 3.43, "HISS": 3.23, "HSE06, relaxed": 2.4}, "calculated_static_permittivity_in_the_correction": 11.7, "charges": [{"charge": "+2", "starting_structures": "26, of which 3 went to another place or bonding", "film's_change": {"furthest_move": "O by 1.89 Å", "move_over_0.5_Å": "4 O, 2 Ga and 2 Zn", "bonds_broken": "2 In–O and 3 Zn–O", "bonds_made": "2 In–O, 1 Ga–O and 2 Zn–O"}, "atoms_within_3.5_Å_xyz": "O -1.79 0.61 -0.88; Ga 2.00 1.06 0.00; O 0.93 1.53 -1.44; Zn -0.74 -2.33 0.01; In -2.12 0.30 1.21; O 1.68 1.05 1.80; Ga -0.82 2.15 -1.37; O 0.71 -2.36 1.14; O -2.40 -1.81 0.88; O 3.11 -0.32 -0.42; O -1.11 -0.35 2.94; Zn 0.07 1.24 2.91; O -1.47 2.29 1.94; Zn 0.38 -1.75 2.94", "formation_energy_eV": {"r²SCAN": 3.58, "HSE06": 3.8, "DD-PBE0": 4.7, "HISS": 4.6, "HSE06, relaxed": 3.85}, "of_which_the_images'_correction_in_r²SCAN_eV": 0.4, "a_lower_form_one_hop_away": {"hop": "the vacancy moves", "barrier_in_r²SCAN_eV": 0.96, "formation_energy_eV": {"r²SCAN": 3.17, "HSE06": 3.48, "DD-PBE0": 4.42, "HISS": 4.42, "HSE06, relaxed": 3.53}}}, {"charge": "+1", "starting_structures": "3, of which 1 gave electrons to the conduction band", "trapped_electrons": {"of_the_highest_filled_level": "In with 4 O has 30% (and gains 0.45 e), Zn with 3 O has 5% (and gains 0.10 e)", "closest_of_those_metals": "In–Zn at 3.03 Å, against 2.94 in the perfect film"}, "film's_change": {"furthest_move": "O by 1.60 Å", "move_over_0.5_Å": "3 O, 1 Zn and 1 Ga", "bonds_broken": "1 In–O and 1 Zn–O", "bonds_made": "1 Ga–O and 1 Zn–O"}, "trapped_electrons'_Kohn–Sham_level_eV": {"r²SCAN": -0.44, "HSE06": -0.94, "DD-PBE0": -1.84, "HISS": -1.36, "HSE06, relaxed": -1.04}, "formation_energy_eV": {"r²SCAN": 3.99, "HSE06": 4.08, "DD-PBE0": 4.58, "HISS": 4.72, "HSE06, relaxed": 4.1}, "of_which_the_images'_correction_in_r²SCAN_eV": 0.12}, {"charge": "0", "starting_structures": "31, of which 1 gave electrons to the conduction band", "trapped_electrons": {"of_the_highest_filled_level": "Ga with 3 O has 23% (and gains 0.68 e), In with 4 O has 15% (and gains 0.47 e)", "closest_of_those_metals": "Ga–In at 3.15 Å, against 3.60 in the perfect film"}, "film's_change": {"furthest_move": "Zn by 0.43 Å"}, "atoms_within_3.5_Å_xyz": "Ga 1.59 0.69 0.22; In -1.48 0.44 0.85; Zn -0.73 -2.34 0.01; O -1.79 1.00 -1.78; O 0.67 -2.45 1.20; O -2.38 -1.70 0.89; O -0.98 -0.31 2.89; O 1.93 1.25 2.04; O 3.04 -0.40 -0.29; Zn 0.20 1.22 3.07; O -1.35 2.39 2.07; O 2.60 2.28 -0.35; O 0.42 2.13 -2.73", "trapped_electrons'_Kohn–Sham_level_eV": {"r²SCAN": -1.04, "HSE06": -1.71, "DD-PBE0": -2.65, "HISS": -2.21, "HSE06, relaxed": -1.76}, "formation_energy_eV": {"r²SCAN": 3.96, "HSE06": 3.84, "DD-PBE0": 3.92, "HISS": 4.27, "HSE06, relaxed": 3.83}, "a_lower_form_one_hop_away": {"hop": "the vacancy moves", "barrier_in_r²SCAN_eV": 1.29, "formation_energy_eV": {"r²SCAN": 3.57, "HSE06": 3.45, "DD-PBE0": 3.53, "HISS": 3.88, "HSE06, relaxed": 3.44}}}], "level_(+2/0)_from_the_conduction_edge_eV": {"r²SCAN": 0.19, "HSE06": 0.02, "DD-PBE0": -0.39, "HISS": -0.16, "HSE06, relaxed": -0.01}, "that_level_with_the_lower_forms_one_hop_away_eV": {"r²SCAN": 0.2, "HSE06": -0.01, "DD-PBE0": -0.44, "HISS": -0.27, "HSE06, relaxed": -0.05}, "stable_charge_at_the_conduction_edge,_before_any_hop": {"r²SCAN": "+2", "HSE06": "+2", "DD-PBE0": "0", "HISS": "0", "HSE06, relaxed": "0"}, "those_methods_agree_on_it": false, "levels_with_every_charge_at_the_chosen_site_eV": {"(+2/+1)": {"r²SCAN": 0.41, "HSE06": 0.28, "DD-PBE0": -0.13, "HISS": 0.12, "HSE06, relaxed": 0.26}, "(+1/0)": {"r²SCAN": -0.03, "HSE06": -0.24, "DD-PBE0": -0.66, "HISS": -0.44, "HSE06, relaxed": -0.27}}, "correlation_energy_U_there,_the_second_electron's_level_less_the_first's_eV": {"r²SCAN": -0.45, "HSE06": -0.52, "DD-PBE0": -0.53, "HISS": -0.56, "HSE06, relaxed": -0.53}, "notes": ["At charge +1, in r²SCAN, the highest filled level lies over the conduction edge or within 0.6 eV of it, so in a larger cell the band may take its electrons.", "In HSE06, the other charge is the stable one after that hop."], "note_on_the_runs": "A run of rough relaxations has up to four, with the time of all and the steps of the longest.", "run_times": ["rough r²SCAN relaxations of a search, in our DFT code, 32 runs (153 to 154 atoms): 45 to 520 s each on 8 vCPUs (AMD EPYC).", "relaxations with a learned potential, and not DFT, 2 runs (153 atoms): 4 to 6 s each on one shared H100.", "r²SCAN relaxation and single point, in our DFT code, 3 runs (153 atoms): 128 to 435 s each on 8 vCPUs (AMD EPYC, Intel Xeon).", "single points in HSE06, DD-PBE0, HISS, with the search for lower states, in our DFT code, 3 runs (153 to 154 atoms): 35 to 40 s each on one H200.", "HSE06 relaxation and single point, in our DFT code, 3 runs (153 to 154 atoms): 19 to 32 s each on one H200.", "rough r²SCAN relaxations of a search, in our DFT code (153 atoms): 155 s on 4 vCPUs (AMD EPYC).", "single points in HSE06, DD-PBE0, HISS, with the search for lower states, in our DFT code (153 atoms): 1,639 s on 16 vCPUs (AMD EPYC).", "HSE06 relaxation and single point, in our DFT code (153 atoms): 1,008 s on 16 vCPUs (AMD EPYC).", "the molecule O₂ in each method, in our DFT code (2 atoms): 270 s on 8 vCPUs (AMD EPYC).", "r²SCAN force constants by finite differences, in our DFT code (154 atoms): 139 s on 8 vCPUs (AMD EPYC).", "rough r²SCAN relaxations of a search, in our DFT code (154 atoms): 11 s on one H200.", "r²SCAN relaxation and single point, in our DFT code (154 atoms): 17 s on one H200.", "single points in r²SCAN, HSE06, DD-PBE0, HISS, with the search for lower states, in our DFT code (154 atoms): 99 s on one H200.", "single points in HSE06, with the search for lower states, in our DFT code (154 atoms): 35 s on one H200."]}